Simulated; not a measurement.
{"formula": "La2O2(O2)", "space_group": "Amm2", "property": "band gap under pressure", "method": {"name": "r²SCAN, from cells of slightly less and more volume with the shape and atoms relaxed, at 0 K", "program": "dft", "known_error": "In our tests of r²SCAN on nine mostly stiff crystals without moments, the gap's dE/d ln V was on average 1.0 eV from the measured one and its dE/dP 7 meV per GPa, though a soft crystal's error per GPa can be many times that."}, "notes": ["The remaining notes are on the crystal's structure and ground state.", "The gap in r²SCAN is typically 20 to 30% too narrow, by our tests."], "caution": "Some of these results are doubtful; see the notes after them.", "structure": {"cell": {"a": 4.305, "b": 3.748, "c": 11.523}, "sites": [["La", "2a", 0, 0, 0], ["La", "2b", 0.5, 0, 0.2851], ["O", "2a", 0, 0, 0.3729], ["O", "2b", 0.5, 0, 0.9111], ["O", "4c", 0.1735, 0, 0.6491]], "relaxed_in": "r²SCAN", "starting_structure": "a calculated one from the Alexandria database"}, "values": {"gap_slope_with_pressure_meV_per_GPa": -5.6, "gap_slope_with_log_volume_eV": 0.56, "least_direct_gap_slope_with_log_volume_eV": -1.51, "hydrostatic_bulk_modulus_GPa": 102}, "ground_state": {"method": "r²SCAN", "program": "dft", "energy_above_hull_meV_per_atom": 69, "band_gap_eV": 2.84, "magnetic_order": "none"}, "notes_on_the_results": {"notes": ["With 2% less and more volume (steps of 0.02 in ln V), and the shape and atoms relaxed, the pressure changes by +2.14 and −1.92 GPa, which is a bulk modulus of 102 GPa. Each 1% of volume changes a by 0.26%, b by 0.24% and c by 0.49%.", "The r²SCAN gap changes by −13 meV when squeezed and by +10 meV when stretched, so dE/d ln V is 0.56 eV and dE/dP is −5.6 meV per GPa.", "The least direct gap changes by +29 meV when squeezed and by −31 meV when stretched, so its dE/d ln V is −1.51 eV and its dE/dP is 14.9 meV per GPa.", "A slope of under 1 eV in the volume is within the method's error, so even its sign is unsure.", "The remaining notes are on the crystal's structure and ground state.", "The crystal lies 69 meV per atom above another structure of this formula, one built by analogy with a form of NdO₂, in space group C2/m."]}, "run_times": {"this_property": ["r²SCAN relaxation in a fixed cell, 6 runs (6 atoms, 400 k-points): from 16 s (1 step) to 29 s (5 steps) on 4 vCPUs (AMD EPYC), summing to 2.4 min.", "r²SCAN single point with band energies, 3 runs (6 atoms, 120 k-points, bands at 64 k-points): 9 s each on 4 vCPUs (AMD EPYC), summing to 27 s.", "Together these used 11 vCPU-minutes."]}}